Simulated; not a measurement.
{"step": "Ti(CH3CH(CH3)O)4* → Ti(CH3CH(CH3)O)3* + CH3CH(CH3)O*", "covered_by": "Si*, 16 in the cell, or 8.8 a nm²", "face": "C54-TiSi₂(111)", "about": "Part of a network of reactions for the thermal atomic layer deposition of TiSi2 on itself. The slab was cut from the crystal at rev-vdW-DF2's lattice (a = 4.805, b = 8.267, c = 8.541 Å), and is 6.9 Å thick, with its lowest 42% of atoms held and Si outermost. In rev-vdW-DF2 it had the lowest surface energy of 26 endings of 9 low-index faces that aren't polar, each in its smallest cell, at chemical potentials midway between those of the film's equilibria with its two neighbouring solids. In rev-vdW-DF2's tests of this slab with Cl, CO and an adatom, a finer k-mesh than the energies' moved an energy of adsorption by up to 0.01 eV (1.1%), a wider cell (where the site was the same) by 0.006 eV (0.5%), and more held layers by 0.04 eV (3.5%), where the percentages are of those energies' mean size. The film is taken to be this form of the crystal, though it may grow in another, or be amorphous.", "method": "Plane-wave PAW DFT in our DFT code. rev-vdW-DF2 made the structures and vibrations, from starts that learned potentials proposed, and r²SCAN+rVV10, optB88-vdW and RPBE are single points on those structures. optB88-vdW is close kin to rev-vdW-DF2, so their agreement shows little. RPBE has no dispersion, so it binds large fragments too weakly, to the slab and to each other. A star marks what is adsorbed. Energies are electronic, with no zero-point energy unless they say so. PET-MAD ran with D3 dispersion. The slab is Ti32Si64, with its lowest 40 atoms held, in a cell of 1.82 nm² by 30 Å, with a dipole correction. Its k-mesh is 2×2 shifted for structures and 2×2 shifted for energies, which are extrapolated from a Gaussian smearing of 0.2 eV. Each energy had a search for lower electronic states. rev-vdW-DF2's also tested for a magnet, and the other methods have spin only where it found one. In a bond or a structure the slab's atoms are marked (s) and the layer's (l), and z is from the slab's highest atom under the layer alone. Atoms count as bonded within 1.22 times the sum of their covalent radii plus 0.1 Å, and hollows of different stacking aren't told apart. Wavenumbers are with the slab held still, so by the reduced mass the stretch of a bond to one of its atoms is too low, by up to about half where that atom is much the lighter. The layer is held still too, so the stretch of a heavy atom's bond to one of its light atoms can be several times too low. The layer serves as the surface. Its atoms stay near their places in the lowest arrangement found in which all touch the slab, and none of the slab's moves by over about 1.8 Å. Each energy is taken against that layer alone. Whatever the equation names is added to the whole layer. Whether such a layer would form, or last at a process's temperature, isn't tested here. Each reactant and product is at its lowest found, in a cell of its own with the whole layer. But Ti(CH3CH(CH3)O)4* was sought by landing the free molecule, so a lower form may lie behind a barrier. A path may pass through such a form, and the values still count from the given one.", "the_layer_alone_in_rev-vdW-DF2": {"copies_by_their_bonds": {"Si to 2 Si and 1 Ti": 7, "Si to 4 Si and 2 Ti": 5, "Si to 2 Si and 2 Ti": 2, "Si to 3 Si and 2 Ti": 1, "Si to 1 Si and 1 Ti": 1}, "contacts_of_bonding_length_between_copies": {"Si–Si": 14}, "it_rebuilds_the_face": "It moves atoms of the slab by up to about 1.2 Å."}, "search": "The learned potential PET-MAD began 18 scans and 40 guesses with the bonds half made, and refined the lowest. DFT tried 2 of its lowest paths, and a lower one may exist. Moves between sites are taken to be faster than the step.", "known_errors": ["Against 15 barriers of small molecules on Ru, Rh, Ir and NiAl, derived from measurements (three are those of functionals that match molecular beams, one of them RPBE), the mean absolute error was 0.41 eV (46% of the mean size) in rev-vdW-DF2, 0.50 (55%) in r²SCAN+rVV10, 0.35 (39%) in optB88-vdW and 0.16 (18%) in RPBE. On average rev-vdW-DF2 put the 7 from the gas 0.56 eV (77%) too low, the 5 splittings on the surface 0.29 eV (31%) too low and the 3 recombinations 0.28 eV (22%) too high. In rev-vdW-DF2, 29 differences between them of over 0.2 eV (0.87 on average) were 58% off, and 86% had the right sign. So rev-vdW-DF2 missed our pass mark (0.2 eV and 25%, with differences under 50% off and 85% right in sign). RPBE met it. Trends between faces are barely tested. No measured case had a halogen, a precursor or a large ligand, or was on Mo or a silicide.", "In all 26 whole reactions that were checked against tabulated enthalpies (of metal halides, carbonyls and RuO₄), all four methods put the way from the gaseous precursor to the film too far uphill, by a mean 1.6 to 1.9 eV a molecule (47% to 57% of the mean size). Their spread doesn't show this error, and how it's shared among the steps is unknown.", "That check is of clean faces. Among spectators only two values were checked, water's binding among O on Ru and CO's barrier to burning among O on Rh (with 0.44 of a layer, against the measured 0.5), and the mean absolute error was 0.18 eV (20% of the mean size) in rev-vdW-DF2, 0.33 (37%) in r²SCAN+rVV10, 0.18 (21%) in optB88-vdW and 0.27 (30%) in RPBE. These are too few for a pass.", "A lower arrangement may exist. A fragment that is no step's reactant has seldom had such a start.", "Of 161 random states and tops on covered faces, a search twice as long from another seed found one lower by over 0.1 eV for 29 (18%), by 1.12 eV at most, and only a higher one for 25. It found one for 1 of the 2 that had none.", "In 14 random cases with no spin in the narrower cells, VASP's r²SCAN+rVV10 gave the saddles' heights over their two ends within 0.008 eV of this program's on average (1.0% of their mean size), and 0.04 eV at worst."], "outcome": "On the lowest proposed path DFT couldn't converge this step's saddle, so the barrier is only an estimate, which may be too high or too low. The top is no stationary point: DFT relaxed it with its reacting coordinates held where PET-MAD's path was highest, and with springs on any other bond within the adsorbate that was about to part. ", "top_above_the_reactants_eV": {"clean": {"rev-vdW-DF2": 1.4, "r²SCAN+rVV10": 1.46, "optB88-vdW": 1.44, "RPBE": 1.27}}, "top_above_the_free_molecule_eV": {"clean": {"rev-vdW-DF2": -0.52, "r²SCAN+rVV10": -0.62, "optB88-vdW": -0.73, "RPBE": 1.58}}, "in_rev-vdW-DF2": {"apart": {"Ti(CH3CH(CH3)O)4*": "O to 1 Si"}, "at_the_top": {"bonds_to_the_slab_Å": {"Ti1–Si(l)": [3.0], "O23–Si(l)": [1.76]}, "own_bonds_Å": {"C2–C6": 1.52, "C6–C8": 1.52, "Ti1–O12": 1.78, "C6–O12": 1.42, "C13–C17": 1.52, "C17–C19": 1.51, "Ti1–O23": 2.13, "C17–O23": 1.49, "C24–C28": 1.52, "C28–C30": 1.52, "Ti1–O34": 1.81, "C28–O34": 1.43, "C35–C39": 1.52, "C39–C41": 1.52, "Ti1–O45": 1.77, "C39–O45": 1.42}, "bader_charge_e": -0.22, "bader_charges_e": {"Ti1": 2.1, "C2": 0.02, "C6": 0.5, "C8": 0.02, "O12": -1.09, "C13": 0.02, "C17": 0.4, "C19": 0.03, "O23": -1.32, "C24": 0.03, "C28": 0.52, "C30": 0.02, "O34": -1.07, "C35": 0.03, "C39": 0.52, "C41": 0.03, "O45": -1.08}, "work_function_eV": {"the_layer_alone": 4.85, "with_it": 3.72}, "wavenumbers_cm-1": "16 26 30 36 39 43 51 53 60 65 67 78 84 85 89 102 127 137 150 181 195 211 223 226 229 236 243 252 268 275 287 309 326 355 374 401 408 414 419 437 443 459 473 554 585 607 615 755 832 847 854 878 900 901 906 907 911 913 914 916 965 992 1008 1079 1093 1102 1114 1116 1118 1122 1132 1146 1149 1150 1163 1297 1304 1305 1309 1312 1313 1320 1341 1342 1342 1343 1348 1357 1360 1362 1364 1420 1421 1422 1424 1427 1428 1433 1433 1436 1439 1439 1442 1445 1454 1456 1457 2847 2876 2881 2916 2932 2936 2937 2937 2940 2943 2950 2951 3001 3007 3007 3008 3012 3012 3013 3014 3014 3014 3019 3020 3021 3022 3031 3050", "structure_Å": "Ti1 0.00 0.00 4.09; C2 -0.17 -4.15 4.04; H3 -0.12 -4.18 5.14; H4 -1.21 -4.04 3.72; H5 0.22 -5.10 3.65; C6 0.67 -2.99 3.51; H7 0.63 -3.01 2.40; C8 2.12 -3.04 3.95; H9 2.69 -2.20 3.51; H10 2.59 -3.98 3.63; H11 2.19 -2.97 5.05; O12 0.07 -1.77 3.91; C13 -1.19 3.32 4.39; H14 -0.46 3.66 3.64; H15 -1.71 4.20 4.79; H16 -0.66 2.83 5.22; C17 -2.20 2.38 3.76; H18 -2.69 2.88 2.90; C19 -3.27 1.87 4.70; H20 -2.83 1.42 5.60; H21 -3.91 1.13 4.20; H22 -3.91 2.71 5.00; O23 -1.46 1.24 3.15; C24 0.00 -1.18 7.56; H25 0.76 -0.43 7.82; H26 -0.32 -1.69 8.48; H27 0.46 -1.93 6.89; C28 -1.19 -0.53 6.87; H29 -1.64 0.22 7.55; C30 -2.26 -1.53 6.46; H31 -1.84 -2.28 5.77; H32 -3.10 -1.03 5.96; H33 -2.65 -2.06 7.34; O34 -0.73 0.20 5.73; C35 3.72 0.22 5.24; H36 4.09 -0.25 4.31; H37 4.58 0.65 5.77; H38 3.26 -0.55 5.87; C39 2.72 1.32 4.90; H40 2.34 1.77 5.83; C41 3.31 2.39 4.00; H42 3.69 1.94 3.07; H43 2.56 3.15 3.74; H44 4.15 2.90 4.51; O45 1.60 0.74 4.23; Si(l) 0.71 -0.06 1.17; Si(l) -1.46 1.07 1.39"}}, "notes": ["Ti(CH3CH(CH3)O)4* is bound differently on the clean face (Ti to 2 Si and 1 Ti; O to 1 Si (×2)), so the two faces' values are of unlike states.", "Ti(CH3CH(CH3)O)4* is taken as it lands from the gas, with no full bond from its Ti to the slab. A form with one may be much lower, and may be the one in which it lands on another face.", "The two faces' tops are bound in unlike ways, so their difference includes a change of path.", "In RPBE the reactant lies above the free molecule at this structure, so barriers and rates from that state mean little there."], "run_times": ["a search for a fragment's layers with the learned potential PET-MAD (136 atoms): 6,369 s on 16 vCPUs (AMD EPYC).", "anneals by molecular dynamics, and relaxations with a learned potential, and not DFT (112 atoms): 98 s on one shared H100.", "relaxations with a learned potential, and not DFT (112 atoms): 3 s on one shared H100.", "rev-vdW-DF2 relaxation of a slab in our DFT code, 4 runs (112 atoms): 106 to 187 s each on 16 vCPUs (AMD EPYC).", "rev-vdW-DF2 single point on a slab in our DFT code, with a search for lower electronic states, 4 runs (112 to 157 atoms): 86 to 449 s each on 16 vCPUs (AMD EPYC, Intel Xeon).", "a search for a fragment's poses with the learned potential PET-MAD (157 atoms): 2,780 s on 16 vCPUs (AMD EPYC).", "a search for a step's saddles with the learned potential PET-MAD (157 atoms): 4,012 s on 16 vCPUs (AMD EPYC).", "rev-vdW-DF2 search for a saddle and its ends in our DFT code, with the learned potential PET-MAD choosing the steps (157 atoms): 6,203 s on 16 vCPUs (AMD EPYC).", "r²SCAN+rVV10 single point on a slab in our DFT code, with a search for lower electronic states, 2 runs (112 to 157 atoms): 140 to 449 s each on 16 vCPUs (AMD EPYC, Intel Xeon).", "optB88-vdW single point on a slab in our DFT code, with a search for lower electronic states, 2 runs (112 to 157 atoms): 95 to 123 s each on 16 vCPUs (AMD EPYC, Intel Xeon).", "RPBE single point on a slab in our DFT code, with a search for lower electronic states, 2 runs (112 to 157 atoms): 70 to 75 s each on 16 vCPUs (Intel Xeon).", "rev-vdW-DF2 force constants of an adsorbate by finite differences in our DFT code, 8 runs (157 atoms): 847 to 2,512 s each on 16 vCPUs (AMD EPYC, Intel Xeon)."]}